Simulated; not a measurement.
{"formula": "PtAu2Sn2Ge2", "space_group": "C2/m", "property": "relaxed structure and formation energy", "method": {"name": "r²SCAN", "program": "dft", "known_error": "On alloys and other crystals with few anions or none in our tests, it missed measured formation enthalpies by 0.05 eV per atom and volumes by 1.5% on average. Its competing phases and elements may have used any of our builds. Put on one zero, their energies agreed within 0.13 meV per atom in nine of ten, but about one magnetic run in fifty ended in another state."}, "notes": ["A learned potential took the relaxation's first steps, and DFT finished it. No distortion of lower symmetry was looked for, except any that an order of spins or orbitals brings, so the crystal may be unstable against one.", "The values with spin–orbit coupling rest on a further run, with no atom moved. All the others leave it out.", "The hull is built from a list of measured and predicted phases of these elements, in the same method. Most of those were relaxed by a learned potential and then loosely by DFT, which in a few left the potential's cell as it was.", "In our tests the cohesive energies of 22 transition metals missed by 0.4 eV per atom on average, and a compound carries its elements' errors in proportion.", "The states at the Fermi level are averaged over about 0.1 eV.", "The formation energy is relative to fcc Pt, fcc Au, grey Sn and diamond Ge.", "Our list of phases has no other structure of this formula, so none was compared.", "r²SCAN puts grey tin, the reference for Sn, about 0.1 eV per atom too far below white tin, the metal (against the real difference in Mehl et al., arXiv:2010.07168). So a metal's formation energy can be about 0.1 eV too high for each Sn atom, as our fit to measured intermetallics also finds, with a wide scatter. That changes its energy above the hull only where elemental Sn is a competing phase."], "structure": {"cell": {"a": 12.508, "b": 4.14, "c": 6.473, "beta": 120.15}, "sites": [["Pt", "2a", 0, 0, 0], ["Au", "4i", 0.2787, 0, 0.3301], ["Sn", "4i", 0.3662, 0, 0.0158], ["Ge", "4i", 0.0869, 0, 0.4451]], "relaxed_in": "r²SCAN", "before_relaxation": {"source": "a calculated one from the Alexandria database", "space_group": "C2/m", "cell": {"a": 12.676, "b": 4.142, "c": 6.549, "beta": 119.45}, "sites": [["Pt", "2a", 0, 0, 0], ["Au", "4i", 0.2777, 0, 0.3358], ["Sn", "4i", 0.3656, 0, 0.0193], ["Ge", "4i", 0.0861, 0, 0.4415]]}}, "values": {"formation_energy_eV_per_atom": -0.162, "energy_above_hull_meV_per_atom": 58, "cohesive_energy_eV_per_atom": 3.99, "band_gap_eV": 0.0, "states_at_fermi_level_per_eV_per_atom": 0.32, "unenhanced_sommerfeld_coefficient_mJ_per_K2_per_mol_of_atoms": 0.75, "density_g_per_cm3": 11.13, "volume_Å3_per_atom": 20.7, "magnetic_order": "none", "formation_energy_with_spin_orbit_eV_per_atom": -0.161, "band_gap_with_spin_orbit_eV": 0.0, "states_at_fermi_level_with_spin_orbit_per_eV_per_atom": 0.32, "dimensions_of_bonding": 3, "is_polar": false, "nearest_neighbours_Å": {"Pt–Ge": 2.52, "Au–Ge": 2.6, "Pt–Sn": 2.7}, "neighbours": {"Pt": "2 Ge at 2.52 Å, 4 Sn at 2.70 Å and 2 Au at 3.04 Å", "Au": "3 Ge (2 at 2.60 and 1 at 2.85 Å), 3 Sn (1 at 2.75 and 2 at 2.92 Å) and 1 Pt at 3.04 Å", "Sn": "2 Pt at 2.70 Å, 3 Au (1 at 2.75 and 2 at 2.92 Å), 2 Ge at 3.45 Å and 3 Sn (1 at 3.46 and 2 at 3.49 Å)", "Ge": "1 Pt at 2.52 Å, 3 Au (2 at 2.60 and 1 at 2.85 Å), 1 Ge at 2.61 Å and 2 Sn at 3.45 Å"}, "shortest_distances_of_other_pairs_Å": {"Au–Au": 3.35}, "lowest_mixture_of_other_formulas": [{"formula": "AuSn", "space_group": "P6_3/mmc", "share_of_atoms": 0.571, "formation_energy_eV_per_atom": -0.13, "structure_is_from": "the Materials Project"}, {"formula": "Pt2Ge3", "space_group": "Pnma", "share_of_atoms": 0.357, "formation_energy_eV_per_atom": -0.408, "structure_is_from": "the Materials Project"}, {"formula": "Ge", "share_of_atoms": 0.071}], "energy_above_that_mixture_meV_per_atom": 58}, "notes_on_the_results": {"notes": ["No lower state came from starting with parallel spins."]}, "run_times": {"relaxation_and_ground_state": ["The learned potential PET-MAD, first guess at the structure, which DFT may not use (7 atoms): 12 s on 4 vCPUs (AMD EPYC).", "r²SCAN single point, 4 runs (7 atoms): from 11 s (240 k-points, light settings) to 23 s (240 k-points, spin-polarised, light settings) on 4 vCPUs (AMD EPYC), summing to 64 s.", "r²SCAN single point (7 atoms, 640 k-points): 11 s on 16 vCPUs (AMD EPYC).", "r²SCAN relaxation, 2 runs (7 atoms, 6 steps): 13 s (270 k-points) and 23 s (640 k-points) on 16 vCPUs (AMD EPYC).", "r²SCAN single point with band energies (7 atoms, 288 k-points, bands at 414 k-points): 12 s on 16 vCPUs (AMD EPYC).", "r²SCAN single point with density of states (7 atoms, 135 k-points, 1,080-point k-mesh for the density of states): 10 s on 16 vCPUs (AMD EPYC).", "r²SCAN+SOC single point with density of states (7 atoms, 135 k-points, 1,080-point k-mesh for the density of states): 34 s on 16 vCPUs (AMD EPYC).", "Together these used 33 vCPU-minutes."]}}